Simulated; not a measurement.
{"formula": "Ti3AlC", "space_group": "Pm-3m", "property": "shifts of the vibrations at Γ with pressure", "method": {"name": "harmonic modes at Γ, from force constants by perturbation theory in r²SCAN, in cells with 2% less and more volume, with the shape and atoms relaxed", "program": "The DFT code, with our own scripts for the modes and their slopes", "known_error": "In our only test on a metal, Sb, the slope was nearly twice the measured one, while in 14 insulators without moments, half of 62 measured slopes, all under 10 cm⁻¹ per GPa, were met within 0.4."}, "notes": ["A Grüneisen parameter is −d ln ν/d ln V, and a slope is that times the frequency over the bulk modulus, both at zero pressure and 0 K.", "In our tests, two codes' Grüneisen parameters differed by up to 0.15 for lines above 170 cm⁻¹, and mostly by up to 0.4 for those from 90 to 150, and none under 90 was compared.", "The k-points can move a metal's low modes far: in our tests a denser mesh raised one by half in one metal, and made a large imaginary one real in another."], "caution": "Some of these results are doubtful; see the notes after them.", "structure": {"cell": {"a": 4.167}, "sites": [["Ti", "3c", 0, 0.5, 0.5], ["Al", "1a", 0, 0, 0], ["C", "1b", 0.5, 0.5, 0.5]], "relaxed_in": "r²SCAN", "starting_structure": "a calculated one from the Materials Project"}, "values": {"highest_mode_slope_cm-1_per_GPa": 6.6, "highest_mode_gruneisen_parameter": 1.55, "least_gruneisen_parameter_of_modes_from_50_cm-1": 1.12, "modes": [{"frequency_cm-1": 222, "symmetry": "T1u", "allowed_in": "infrared", "gruneisen_parameter": 1.3, "slope_cm-1_per_GPa": 1.8, "kinetic_energy_and_motion": "Ti 78%"}, {"frequency_cm-1": 267, "symmetry": "T1u", "allowed_in": "infrared", "gruneisen_parameter": 1.33, "slope_cm-1_per_GPa": 2.2, "kinetic_energy_and_motion": "Al 76%, Ti 21%"}, {"frequency_cm-1": 268, "symmetry": "T2u", "allowed_in": "neither Raman nor infrared", "gruneisen_parameter": 1.12, "slope_cm-1_per_GPa": 1.9, "kinetic_energy_and_motion": "Ti 100%"}, {"frequency_cm-1": 693, "symmetry": "T1u", "allowed_in": "infrared", "gruneisen_parameter": 1.55, "slope_cm-1_per_GPa": 6.6, "kinetic_energy_and_motion": "C 77%, Ti 22%; stretches Ti–C"}], "bulk_modulus_GPa": 162}, "measured": ["Measured: bulk modulus 140.4 GPa (powder)."], "ground_state": {"method": "r²SCAN", "program": "dft", "energy_above_hull_meV_per_atom": 0, "magnetic_order": "none"}, "notes_on_the_results": {"notes": ["If it's really a metal, free electrons largely hide the infrared lines.", "Its harmonic spectrum, by frozen waves, has a mode of 35i cm⁻¹ at M, so the crystal may distort at 0 K, and all of this is for the undistorted structure."]}, "run_times": {"this_property": ["r²SCAN relaxation in a fixed cell, 3 runs (5 atoms, 1,372 k-points, 1 step): 6 to 7 s each on 4 vCPUs (AMD EPYC), summing to 19 s.", "r²SCAN DFPT Γ-point phonons with their ground state, 3 runs (5 atoms, 1,372 k-points): 32 to 63 s each on 16 vCPUs, summing to 2.2 min.", "Together these used 36 vCPU-minutes."]}}